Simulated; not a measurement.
{"formula": "TiPd6Te", "space_group": "P4/mmm", "property": "orbital make-up of the electronic states", "method": {"name": "r²SCAN, with Löwdin's projections of the states", "program": "our DFT code", "known_error": "In our tests on 61 crystals, our DFT code and VASP agreed within 0.05 eV on a centre and 1 point on a share nine times in ten, but another choice of orbitals often changes a share by 10 to 60% of itself, and typically moves a centre by 0.1 eV, or by 0.3 for an early metal's d and 0.7 for a metal's p."}, "notes": ["Our DFT code projects the states on free atoms' orbitals, made orthogonal by Löwdin's method, and our own script averages over energy, so counts and shares are approximate.", "A shell's centre is the mean energy of the middle 80% of its filled states, over all its element's atoms, and its marks are the means around their 10% and 90% points. Its count includes its share of the bonds, so a formally empty shell has one too.", "Energies are from the Fermi level, and states are counted down to −12 eV, or −17 for Ti 3d, Te 5s and Te 5p. A shell may have gaps between its marks, so its centre is a mean and needn't be a level. Weight in a distant band can pull a mark far out, and the centre too.", "Densities of states are of both spins, and are converged to about 5%, except beside narrow peaks and in dips. Those at the Fermi level are averaged over about 0.1 eV, so beside a steep edge they take in its tail.", "The rest of the states lies in shells that aren't named, such as most elements' outer s, or in no orbital, as between the atoms. Most metals' empty p shells aren't projected on, so their neighbours' counts and shares take in part of that weight.", "These states are calculated without spin–orbit coupling, which would split Te 5p."], "values": {"filled_shells": {"Ti 3d": {"electrons_per_atom": 2.6, "centre_eV": -2.66, "lower_mark_eV": -4.8, "upper_mark_eV": -0.4}, "Pd 4d": {"electrons_per_atom": 9.3, "centre_eV": -2.96, "lower_mark_eV": -4.9, "upper_mark_eV": -1.1}, "Te 5s": {"electrons_per_atom": 1.8, "centre_eV": -12.3, "lower_mark_eV": -13.4, "upper_mark_eV": -4.1}, "Te 5p": {"electrons_per_atom": 4.0, "centre_eV": -4.83, "lower_mark_eV": -6.8, "upper_mark_eV": -0.6}}, "states_at_the_fermi_level_per_eV_per_atom": 0.59, "mean_states_per_eV_per_atom_in_ranges_from_the_fermi_level": {"−1.5 to 0 eV": 0.89, "−0.3 to 0 eV": 0.71, "0 to 0.3 eV": 0.53, "0 to 1.5 eV": 0.74}, "shares_at_the_fermi_level_percent": {"Pd 4d": 46, "Te 5p": 22, "Ti 3d": 19, "Te 5s": 1, "the rest": 11}, "states_at_the_fermi_level_per_eV_per_atom_of_its_element": {"Ti 3d": 0.92, "Pd 4d": 0.37, "Te 5s": 0.029, "Te 5p": 1.07}}, "structure": {"cell": {"a": 3.965, "c": 8.046}, "sites": [["Ti", "1a", 0, 0, 0], ["Pd", "1c", 0.5, 0.5, 0], ["Pd", "1d", 0.5, 0.5, 0.5], ["Pd", "4i", 0, 0.5, 0.2316], ["Te", "1b", 0, 0, 0.5]], "relaxed_in": "r²SCAN", "starting_structure": "a calculated one from the Alexandria database"}, "ground_state": {"method": "r²SCAN", "program": "our DFT code", "energy_above_hull_meV_per_atom": 60, "magnetic_order": "none"}, "notes_on_the_results": {"notes": ["Within 1.5 eV of the Fermi level the density of states, per eV and atom and averaged over about 0.1 eV, is highest (1.52) at +1.25 eV. Within 1.5 eV of the Fermi level it is lowest (0.39) at +0.55 eV."]}, "run_times": {"this_property": ["Our DFT code, r²SCAN single point with density of states (8 atoms, 405 k-points, 2,312-point k-mesh for the density of states): 15 s on 16 vCPUs (AMD EPYC)."]}}